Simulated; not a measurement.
{"formula": "ZnTa2O6", "space_group": "Pbcn", "property": "point defect", "of": {"defect": "interstitial Ta"}, "method": {"name": "DD-RSH-CAM supercell at one k-point, with the atoms held where r²SCAN left them after a search in PBEsol, and corrected for its size", "program": "VASP 6.6.1, with our DFT code for the band gap and the permittivities, and pydefect 0.10.1 for the correction", "known_error": "This sort of defect wasn't checked systematically, but donors' levels deeper than 0.1 eV were 0.4 eV from measured ones on average, and anion vacancies' 0.2 eV."}, "notes": ["Charges from +5 to −1 were calculated, in a supercell of 144 atoms whose images lie 10.1 Å apart. There, at one mean-value k-point, away from Γ, VASP relaxed 18 defect structures with PBEsol, and then, with r²SCAN, the best at each charge that the defect held. A relaxation stops, often at its first step in the second functional, once it is predicted to gain under 4 meV more in the first or 8 meV in the second, and that gain is counted. One that runs out of steps may have up to 50 meV left. The size correction (after Kumagai and Oba) uses a static permittivity of 27 to 52 by axis.", "Each charge's spin was chosen at a k-point that splits degenerate levels, and in PBEsol unless another came close there, so a higher one may be the true one. Only its likeliest places were calculated, so a lower one may have been missed. Only the nearest neighbours are listed, so longer bonds may be left out.", "The remaining notes are on the crystal's structure and ground state.", "In a wide-gap oxide of Ti, V, Nb, Ta, Mo or W, the gap in r²SCAN is typically 0 to 15% below the measured edge of absorption, by our tests."], "caution": "Some of these results are doubtful; see the notes after them.", "values": {"host_band_gap_eV": 5.76, "stable_charges": [5, 3, 1, 0, -1], "further_charges_may_be_stable": true, "transition_levels": [{"charges": "+5/+3", "above_valence_band_eV": 4.16, "below_conduction_band_eV": 1.6}, {"charges": "+3/+1", "above_valence_band_eV": 4.7, "below_conduction_band_eV": 1.05}, {"charges": "+1/0", "above_valence_band_eV": 5.04, "below_conduction_band_eV": 0.72}, {"charges": "0/-1", "above_valence_band_eV": 5.14, "below_conduction_band_eV": 0.61}]}, "structure": {"cell": {"a": 4.707, "b": 17.119, "c": 5.059}, "sites": [["Zn", "4c", 0, 0.1022, 0.25], ["Ta", "4c", 0, 0.444, 0.25], ["Ta", "4c", 0, 0.7802, 0.25], ["O", "8d", 0.2187, 0.4646, 0.5719], ["O", "8d", 0.2299, 0.1286, 0.5987], ["O", "8d", 0.239, 0.2106, 0.0738]], "relaxed_in": "r²SCAN", "starting_structure": "a measured one from the Crystallography Open Database"}, "ground_state": {"method": "r²SCAN", "program": "our DFT code", "energy_above_hull_meV_per_atom": 0, "magnetic_order": "none"}, "notes_on_the_results": {"notes": ["VASP then ran DD-RSH-CAM on seven of the defect's structures and on the perfect cell, with the atoms held. Those are the states that were stable in r²SCAN or might become so, with any other spin that lay lowest in PBEsol but that neither of the two could hold, and the hybrid hasn't tested any other charge. The valence-band top is the perfect cell's highest level, moved by r²SCAN's step from its k-point to the true top, and the gap of 5.8 eV is DD-RSH-CAM's by our DFT code. These values leave out spin–orbit coupling, which narrows the ground state's gap by 0.09 eV. DD-RSH-CAM's share of exact exchange falls from 100% at short range to 20% at long range, which is the inverse of the crystal's electronic permittivity, and is half way between at 0.3 Å. Where a band edge is made of d levels whose shell isn't full, DD-RSH-CAM's gap can be far too wide: by 1 to 3 eV in the monoxides from MnO to NiO (Liu et al., 2020, J. Phys.: Condens. Matter 32, 015502). In our tests it is 0.7 eV too wide in TiO₂, whose shell is empty, and in LiCoO₂, whose cobalt has no moment, it is 6.5 eV where HSE06 gives 4.2.", "As the Fermi level rises through the gap, the defect's charge goes from +5 to +3, then +1, then 0, then −1. (+5/+3) lies 4.16 eV above the valence-band top and 1.60 eV below the conduction-band bottom. It takes more than one electron at once, but there the charge +4 lies 0.07 eV higher, so near that a negative U isn't shown. (+3/+1) lies 4.70 eV above the valence-band top and 1.05 eV below the conduction-band bottom. It takes more than one electron at once, but there the charge +2 lies 0.02 eV higher, so near that a negative U isn't shown. (+1/0) lies 5.04 eV above the valence-band top and 0.72 eV below the conduction-band bottom. (0/−1) lies 5.14 eV above the valence-band top and 0.61 eV below the conduction-band bottom.", "Counting from the valence-band top, the study from r²SCAN's energies, in HSE06's gap of 4.7 eV, has (+5/+3) at 3.58 eV; (+3/+2) at 3.99 eV; (+2/+1) at 4.03 eV; (+1/0) at 4.26 eV; (0/−1) at 4.34 eV. That puts (+5/+3) 1.07 eV, (+3/+2) 0.66 eV, (+2/+1) 0.62 eV, (+1/0) 0.39 eV and (0/−1) 0.31 eV below HSE06's conduction-band bottom.", "At a charge of +3, it has 6 O at 2.00 to 2.09 Å. At a charge of +1, it has 6 O at 2.01 to 2.15 Å. At a charge of +5, it has 6 O at 1.95 to 2.00 Å. At a charge of 0, with one unpaired electron and 48% of the atoms' spin on three Ta, it has 6 O at 2.03 to 2.16 Å. At a charge of −1, it has 6 O at 2.07 to 2.17 Å.", "At a charge of +2, DD-RSH-CAM leaves a force of 0.8 eV/Å, net of any in the perfect cell, on an atom of a localised state that misses being stable by 0.02 eV, so that state might gain up to some tenths of an eV by relaxing.", "Where Ta has a partly filled d or f shell, its levels are less sure, since its structures and spins come from semilocal functionals, and a hybrid too can misplace such a shell. At a charge of +5 the correction for the cell's size is 1.1 eV. It takes the charge as a point, and hasn't been tested here at so high a charge, so what rests on that state is less sure than usual.", "In r²SCAN another spin lay about as low at a charge of +1. The hybrid may not have been run with that spin, so such a charge may be more stable than it seems here.", "The charge 0 is stable by only 0.05 eV, which is within this method's error, so it may not be stable at all. In the study in r²SCAN, the last electron at a charge of −1 is bound hardly more deeply, if at all, than one that traps itself in the perfect crystal, which gains perhaps 0.28 eV with its self-interaction avoided. So it may belong or pass to the host, and that charge may not be stable."]}, "run_times": {"this_property": ["Our DFT code, r²SCAN DFPT permittivity and Born charges with their ground state (36 atoms, 24 k-points, further k-points of its own for the field's response): 33 s on 16 vCPUs (AMD EPYC).", "Our DFT code, RPA@r²SCAN dielectric matrix at one q-point with its ground state (36 atoms, 4 k-points, 1,701 empty bands, 150 eV screening cutoff): 1.9 min on 16 vCPUs (AMD EPYC).", "Our DFT code, DD-RSH-CAM single point (36 atoms, 18 k-points): 2.2 min on 16 vCPUs (AMD EPYC).", "Our DFT code, DD-RSH-CAM's screened stand-in single point with band energies (36 atoms, 18 k-points, bands at 5 k-points): 4.8 min on 16 vCPUs (AMD EPYC).", "Our DFT code, r²SCAN single point (36 atoms, 24 k-points): 17 s on 4 vCPUs (AMD EPYC).", "Our DFT code, HSE06 single point with band energies (36 atoms, 18 k-points, bands at 5 k-points): 3.6 min on 16 vCPUs (AMD EPYC).", "Our DFT code, r²SCAN single point with band energies (36 atoms, 50 k-points, bands at 4 k-points): 11 s on 16 vCPUs (AMD EPYC).", "Our DFT code, r²SCAN DFPT Γ-point phonons, permittivity and Born charges with their ground state (36 atoms, 24 k-points, further k-points of its own for the field's response): 2.3 min on 16 vCPUs (AMD EPYC).", "pydefect, finite-size charge corrections, 31 runs: 2 to 5 s each on 4 vCPUs, summing to 91 s.", "Its runs, timed or not, include those on the perfect crystal, and the semilocal search for the defect's structures."]}}